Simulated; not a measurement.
{"formula": "Hf2Co5B4", "space_group": "Fmmm", "property": "altermagnetism and spin splitting", "method": {"name": "r²SCAN", "program": "dft", "known_error": "Its classing of a given order agreed with a second analysis for all 137 antiferromagnets in our tests, so it is as sure as the calculated order and structure."}, "notes": ["The values leave out spin–orbit coupling.", "The remaining notes are on the crystal's structure and ground state.", "r²SCAN puts the magnetic metals Cr, Fe and Co too low in energy beside many of their compounds, so one that has been made can seem unstable, most of all where that element is among its competing phases.", "r²SCAN can give a metal moments that are too large, or that the real one lacks, and can choose the wrong order."], "values": {"is_altermagnet": false, "largest_spin_moment_within_a_sphere_μB": 0.57}, "structure": {"cell": {"a": 4.847, "b": 8.608, "c": 10.845}, "sites": [["Hf", "8i", 0, 0, 0.3579], ["Co", "4a", 0, 0, 0], ["Co", "8e", 0.25, 0.25, 0], ["Co", "8f", 0.25, 0.25, 0.25], ["B", "16m", 0, 0.1423, 0.1381]], "relaxed_in": "r²SCAN", "starting_structure": "a guess, made by putting other elements into a known structure and scaling its cell"}, "ground_state": {"method": "r²SCAN", "program": "dft", "energy_above_hull_meV_per_atom": 111, "magnetic_order": "antiferromagnetic"}, "notes_on_the_results": {"notes": ["In the calculated order, spins are opposed in all of the Co2–Co2 pairs at 2.42 Å and in all of the Co3–Co3 pairs at 2.42 Å. An element's sites are numbered as they come in the structure. The real crystal's pattern can be another.", "It isn't an altermagnet, since a translation takes one spin's atoms to the other's, which makes the two spins' bands the same at every k-point. None of the orders that were searched is one."]}}